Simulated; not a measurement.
{"material": "amorphous Al₀.₉B₀.₁O₀.₆N₀.₆ on GaN", "family": "amorphous insulators on GaN and silicon carbide", "design": {"channel": "GaN", "host": "Al", "guest": "B", "share": 0.1, "nitrogen": 0.5}, "what": "one cell of amorphous Al₀.₉B₀.₁O₀.₆N₀.₆", "formula": "Al54B6N36O36", "method": "Quenched from the melt with the learned potential PET-MAD, which also gave the vibrations, and relaxed with its cell in r²SCAN (our DFT code). The gap with vibrations is from one snapshot, so its difference from the gap at rest is noisy. A gap is at Γ. It passes over one filled level for every 20 anions, and up to as many empty ones that are spread over fewer than ten atoms. The optical permittivity is from r²SCAN in VASP.", "check_against_measurements": {"summary": "Barriers for holes were compared with 18 photoemission values from three groups, mostly of simple oxides on GaN. A change of insulator within one group's values was 0.63 eV off, against 1.03 eV for predicting no change, but among the metal oxides alone it was hardly better than predicting no change. Barriers for electrons failed the same check (1.6 eV off, no better than no change), and oxynitrides, the interface's own dipole and the other properties are unchecked.", "properties": {"barrier for holes": {"bar": "missed, with an error in a change of 0.63 eV, where 0.5 was allowed and predicting no change gives 1.03", "least_change_taken_as_resolved": "0.65 eV"}}, "failed": {"barrier for electrons": "an error in a change of 1.63 eV, against a bar of 0.50 and 1.60 for predicting no change"}}, "known_limit": "Against 12 measured cases on GaN and SiC, ten of this method's conduction edges were within about 0.8 eV, as often high as low. MgO's was about 3 eV too low, and that of an oxide of Al and Ti 1.5 eV too high. So a change in the barrier for electrons between insulators was no better than predicting none.", "caveats": ["By our own rule, a cell is partly crystallised if its cations' strongest Bragg peak is over half a perfect crystal's. Glassy ones have 0.15 to 0.4 of it, and some lie between.", "The hybrid's gaps of these glasses can miss those of real films by about 2 eV either way. Silica's is 9.9 eV against a measured 8.9 (Afanas'ev and Stesmans, 2000), and MgO's barriers on GaN are 2.3 eV for holes and 0.1 for electrons, against a measured 1.2 and 2.8 (Supardan and colleagues, 2019)."], "quench_ps": 14.7, "partly_crystallised": false, "gap_ev": {"r2scan": 3.204, "hse06": 4.047, "dielectric_dependent_pbe0": 5.168, "dielectric_dependent_pbe0_with_vibrations": 4.87}, "cations": {"Al": {"anions_around": 4.056, "median_bond_angstrom": 1.852}, "B": {"anions_around": 2.833, "median_bond_angstrom": 1.436}}, "largest_force_left_ev_angstrom": 0.033, "structure_from_learned_potential": {"lattice_angstrom": [[11.559, 0.0, 0.0], [0.0, 11.559, 0.0], [0.0, 0.0, 11.559]], "sites_fractional": [["O", 0.3838, 0.9479, 0.529], ["N", 0.2932, 0.311, 0.1215], ["N", 0.9043, 0.8103, 0.1068], ["Al", 0.3986, 0.3789, 0.2094], ["Al", 0.1273, 0.6825, 0.8716], ["Al", 0.688, 0.7143, 0.2696], ["O", 0.8346, 0.3781, 0.2035], ["N", 0.448, 0.5368, 0.1786], ["Al", 0.5018, 0.9146, 0.2788], ["N", 0.8019, 0.7746, 0.3645], ["Al", 0.0919, 0.5272, 0.0314], ["B", 0.6001, 0.7646, 0.615], ["N", 0.1968, 0.1266, 0.7163], ["Al", 0.9412, 0.0777, 0.4161], ["Al", 0.1804, 0.2002, 0.4488], ["O", 0.6447, 0.5647, 0.2919], ["Al", 0.7969, 0.2556, 0.2824], ["Al", 0.0752, 0.6381, 0.3698], ["O", 0.0604, 0.7468, 0.2616], ["Al", 0.5727, 0.1999, 0.3205], ["Al", 0.1168, 0.0244, 0.2474], ["Al", 0.9395, 0.4856, 0.207], ["O", 0.462, 0.3392, 0.9591], ["Al", 0.3513, 0.61, 0.0723], ["O", 0.2545, 0.0569, 0.9535], ["O", 0.8191, 0.761, 0.6006], ["Al", 0.0963, 0.0415, 0.6226], ["O", 0.5446, 0.7614, 0.3077], ["N", 0.5885, 0.6672, 0.6759], ["N", 0.2125, 0.5584, 0.3905], ["N", 0.7952, 0.6627, 0.8697], ["O", 0.9118, 0.1698, 0.3055], ["O", 0.9952, 0.9609, 0.3244], ["O", 0.5469, 0.1292, 0.0267], ["N", 0.9075, 0.5542, 0.6905], ["Al", 0.8199, 0.6801, 0.0334], ["O", 0.8334, 0.4038, 0.8852], ["Al", 0.3016, 0.6017, 0.5117], ["Al", 0.3948, 0.7894, 0.8679], ["Al", 0.1566, 0.4487, 0.7725], ["B", 0.2622, 0.6558, 0.7038], ["O", 0.0449, 0.4222, 0.5257], ["Al", 0.6103, 0.542, 0.1391], ["Al", 0.9259, 0.1611, 0.936], ["N", 0.7101, 0.0075, 0.0274], ["O", 0.7934, 0.9084, 0.8691], ["O", 0.1524, 0.3072, 0.3425], ["N", 0.5609, 0.3745, 0.5848], ["N", 0.904, 0.5433, 0.0605], ["Al", 0.3069, 0.2459, 0.6932], ["O", 0.207, 0.0771, 0.3631], ["Al", 0.7694, 0.8617, 0.5021], ["B", 0.0557, 0.8732, 0.7475], ["N", 0.0673, 0.5303, 0.875], ["Al", 0.5085, 0.0273, 0.7327], ["Al", 0.926, 0.8263, 0.2769], ["O", 0.1243, 0.6849, 0.0311], ["O", 0.177, 0.8997, 0.7589], ["Al", 0.5444, 0.7852, 0.0503], ["N", 0.8269, 0.3518, 0.6318], ["N", 0.5165, 0.9312, 0.1163], ["Al", 0.4358, 0.3729, 0.475], ["O", 0.5542, 0.5519, 0.8895], ["N", 0.2877, 0.3065, 0.5344], ["Al", 0.6996, 0.165, 0.0614], ["N", 0.3452, 0.8955, 0.2894], ["O", 0.0744, 0.4268, 0.1521], ["O", 0.3069, 0.7256, 0.6077], ["Al", 0.1766, 0.4168, 0.4468], ["Al", 0.5254, 0.9828, 0.5079], ["O", 0.6734, 0.2028, 0.202], ["N", 0.2021, 0.5544, 0.6555], ["Al", 0.7113, 0.365, 0.5166], ["Al", 0.1321, 0.2327, 0.8164], ["N", 0.2563, 0.3371, 0.8258], ["B", 0.7046, 0.9783, 0.8967], ["N", 0.392, 0.9215, 0.7661], ["Al", 0.8606, 0.6499, 0.4688], ["O", 0.1799, 0.935, 0.5386], ["Al", 0.3106, 0.3653, 0.9749], ["O", 0.9669, 0.0273, 0.9978], ["Al", 0.2684, 0.0184, 0.8125], ["Al", 0.1549, 0.2954, 0.1884], ["Al", 0.8769, 0.7206, 0.7358], ["N", 0.2796, 0.6898, 0.8184], ["O", 0.6161, 0.0204, 0.836], ["O", 0.2585, 0.5107, 0.011], ["N", 0.6141, 0.8575, 0.5485], ["Al", 0.5623, 0.2442, 0.6798], ["O", 0.055, 0.3323, 0.7292], ["N", 0.6694, 0.6936, 0.1059], ["N", 0.751, 0.5261, 0.5282], ["Al", 0.317, 0.885, 0.135], ["Al", 0.2909, 0.8777, 0.6398], ["O", 0.8154, 0.0102, 0.4824], ["Al", 0.9822, 0.2999, 0.5991], ["Al", 0.6945, 0.1047, 0.4814], ["O", 0.9397, 0.5627, 0.332], ["N", 0.3785, 0.7617, 0.0416], ["B", 0.8289, 0.4839, 0.6236], ["Al", 0.6356, 0.6643, 0.8331], ["N", 0.1583, 0.9284, 0.1231], ["Al", 0.8177, 0.3982, 0.0429], ["N", 0.7069, 0.2467, 0.4154], ["O", 0.5515, 0.7806, 0.8953], ["N", 0.5725, 0.0378, 0.3668], ["O", 0.6641, 0.4264, 0.0523], ["O", 0.0702, 0.2049, 0.9481], ["N", 0.5899, 0.0984, 0.6034], ["N", 0.4665, 0.3134, 0.3316], ["N", 0.4518, 0.5502, 0.4716], ["Al", 0.2778, 0.9522, 0.4174], ["Al", 0.7925, 0.2958, 0.7827], ["Al", 0.9065, 0.5334, 0.8553], ["N", 0.4363, 0.1726, 0.7588], ["Al", 0.045, 0.5676, 0.599], ["N", 0.0179, 0.7674, 0.7946], ["N", 0.6366, 0.2854, 0.8232], ["B", 0.5827, 0.0134, 0.0584], ["O", 0.8262, 0.2369, 0.027], ["O", 0.1076, 0.1502, 0.162], ["N", 0.0123, 0.682, 0.504], ["N", 0.0366, 0.1582, 0.5242], ["O", 0.8747, 0.1727, 0.7987], ["Al", 0.8565, 0.9256, 0.0105], ["Al", 0.5893, 0.4126, 0.9143], ["O", 0.9933, 0.9536, 0.6895], ["Al", 0.0698, 0.796, 0.1153], ["Al", 0.1233, 0.069, 0.0287], ["Al", 0.5087, 0.2064, 0.8963], ["Al", 0.5827, 0.5408, 0.5759], ["Al", 0.495, 0.6058, 0.326]]}, "structure_after_r2scan": {"lattice_angstrom": [[11.491, -0.09, 0.036], [-0.09, 11.528, -0.074], [0.036, -0.074, 11.593]], "sites_fractional": [["O", 0.3815, 0.9505, 0.5302], ["N", 0.292, 0.3082, 0.1201], ["N", 0.9047, 0.8114, 0.1097], ["Al", 0.3981, 0.3765, 0.2081], ["Al", 0.1277, 0.6837, 0.8721], ["Al", 0.6885, 0.7149, 0.2706], ["O", 0.8327, 0.3774, 0.2027], ["N", 0.4469, 0.5361, 0.1789], ["Al", 0.4991, 0.9115, 0.2814], ["N", 0.8033, 0.7739, 0.3669], ["Al", 0.0896, 0.5277, 0.0309], ["B", 0.5997, 0.7635, 0.6177], ["N", 0.1969, 0.1277, 0.7132], ["Al", 0.9409, 0.0787, 0.4139], ["Al", 0.1831, 0.2004, 0.4486], ["O", 0.6449, 0.565, 0.2905], ["Al", 0.7942, 0.2552, 0.2812], ["Al", 0.0782, 0.6404, 0.3698], ["O", 0.0629, 0.7479, 0.2612], ["Al", 0.5693, 0.1974, 0.3211], ["Al", 0.1218, 0.0246, 0.2461], ["Al", 0.9385, 0.4863, 0.2073], ["O", 0.4607, 0.3402, 0.9598], ["Al", 0.351, 0.6082, 0.0725], ["O", 0.2539, 0.0653, 0.9493], ["O", 0.8204, 0.7627, 0.6024], ["Al", 0.0947, 0.041, 0.621], ["O", 0.5447, 0.7606, 0.3095], ["N", 0.5886, 0.6661, 0.6785], ["N", 0.2146, 0.5592, 0.389], ["N", 0.7967, 0.6606, 0.87], ["O", 0.9083, 0.1703, 0.306], ["O", 0.9976, 0.9626, 0.3232], ["O", 0.5442, 0.1266, 0.0221], ["N", 0.9079, 0.5548, 0.6895], ["Al", 0.8209, 0.6797, 0.0335], ["O", 0.8348, 0.4035, 0.8853], ["Al", 0.3036, 0.6022, 0.5107], ["Al", 0.3963, 0.7908, 0.8674], ["Al", 0.1577, 0.4498, 0.7725], ["B", 0.2635, 0.656, 0.7027], ["O", 0.0439, 0.4219, 0.5243], ["Al", 0.6095, 0.5427, 0.1386], ["Al", 0.9258, 0.1612, 0.9357], ["N", 0.707, 0.005, 0.0285], ["O", 0.7955, 0.9054, 0.8727], ["O", 0.1534, 0.3058, 0.3423], ["N", 0.5587, 0.3739, 0.5853], ["N", 0.9043, 0.544, 0.0623], ["Al", 0.3075, 0.248, 0.692], ["O", 0.2122, 0.0766, 0.363], ["Al", 0.7697, 0.8614, 0.5045], ["B", 0.057, 0.875, 0.7502], ["N", 0.0668, 0.5308, 0.8744], ["Al", 0.513, 0.0274, 0.7331], ["Al", 0.928, 0.8264, 0.2782], ["O", 0.124, 0.6857, 0.0308], ["O", 0.1793, 0.9022, 0.7591], ["Al", 0.5448, 0.7849, 0.051], ["N", 0.8257, 0.3503, 0.6316], ["N", 0.5119, 0.9316, 0.1189], ["Al", 0.4349, 0.3723, 0.4743], ["O", 0.5536, 0.5537, 0.8937], ["N", 0.2873, 0.3071, 0.5337], ["Al", 0.697, 0.1639, 0.0609], ["N", 0.3419, 0.8878, 0.2917], ["O", 0.0731, 0.4266, 0.1518], ["O", 0.3086, 0.7263, 0.6068], ["Al", 0.1755, 0.4177, 0.4447], ["Al", 0.5251, 0.9812, 0.5097], ["O", 0.6697, 0.2001, 0.2014], ["N", 0.2029, 0.554, 0.6541], ["Al", 0.71, 0.3636, 0.5175], ["Al", 0.1314, 0.233, 0.8147], ["N", 0.257, 0.3388, 0.8243], ["B", 0.7057, 0.9752, 0.897], ["N", 0.3945, 0.9219, 0.7657], ["Al", 0.8629, 0.6498, 0.4684], ["O", 0.1767, 0.9326, 0.5384], ["Al", 0.3083, 0.3646, 0.9751], ["O", 0.9669, 0.0288, 0.9983], ["Al", 0.273, 0.024, 0.8098], ["Al", 0.1531, 0.2959, 0.1884], ["Al", 0.8782, 0.721, 0.7358], ["N", 0.2803, 0.6901, 0.817], ["O", 0.6221, 0.0185, 0.8327], ["O", 0.2562, 0.5092, 0.0112], ["N", 0.6126, 0.856, 0.5508], ["Al", 0.562, 0.2442, 0.6796], ["O", 0.0555, 0.3317, 0.7278], ["N", 0.6697, 0.695, 0.1066], ["N", 0.7515, 0.5247, 0.5292], ["Al", 0.3196, 0.883, 0.1363], ["Al", 0.2896, 0.8781, 0.6404], ["O", 0.8145, 0.0105, 0.4813], ["Al", 0.9823, 0.2992, 0.5984], ["Al", 0.6934, 0.1043, 0.4785], ["O", 0.9402, 0.564, 0.3327], ["N", 0.3789, 0.7594, 0.0405], ["B", 0.8296, 0.4832, 0.6227], ["Al", 0.6364, 0.6654, 0.835], ["N", 0.1626, 0.9307, 0.12], ["Al", 0.8173, 0.3986, 0.0425], ["N", 0.7037, 0.2465, 0.414], ["O", 0.5541, 0.7834, 0.8965], ["N", 0.5716, 0.0358, 0.368], ["O", 0.6636, 0.4268, 0.0522], ["O", 0.0702, 0.2087, 0.9481], ["N", 0.5907, 0.0991, 0.6031], ["N", 0.4646, 0.3122, 0.3304], ["N", 0.4532, 0.5491, 0.4718], ["Al", 0.2759, 0.9492, 0.4187], ["Al", 0.7924, 0.2947, 0.7829], ["Al", 0.907, 0.5339, 0.8527], ["N", 0.4351, 0.1711, 0.7588], ["Al", 0.0461, 0.5682, 0.5979], ["N", 0.0191, 0.7687, 0.7965], ["N", 0.635, 0.2873, 0.8224], ["B", 0.5789, 0.0122, 0.0583], ["O", 0.8241, 0.2367, 0.0256], ["O", 0.106, 0.1497, 0.163], ["N", 0.0156, 0.683, 0.5048], ["N", 0.0369, 0.1579, 0.5229], ["O", 0.8733, 0.172, 0.7996], ["Al", 0.8562, 0.9255, 0.0141], ["Al", 0.5891, 0.4142, 0.9146], ["O", 0.9933, 0.9547, 0.694], ["Al", 0.0714, 0.7976, 0.1152], ["Al", 0.1243, 0.0711, 0.0282], ["Al", 0.5056, 0.2081, 0.8962], ["Al", 0.5832, 0.5404, 0.5758], ["Al", 0.4946, 0.6044, 0.3263]]}, "run_times": ["r²SCAN and HSE06 on the channel's crystal in our DFT code (4 atoms): 11 s on 16 vCPUs (Intel Xeon).", "melt, quench and vibrations of the glass with PET-MAD, 6 runs (132 atoms): 3,416 to 4,299 s each on 4 vCPUs (AMD EPYC).", "r²SCAN relaxation of the glass in our DFT code, 6 runs (132 atoms): 157 to 301 s each on 16 vCPUs (AMD EPYC, Intel Xeon).", "levels of the glass in our DFT code, once with HSE06 and twice with dielectric-dependent PBE0, 6 runs (132 atoms): 135 to 300 s each on 16 vCPUs (AMD EPYC, Intel Xeon).", "melt and quench of the insulator on the channel with PET-MAD, 10 runs (316 atoms): 812 to 3,487 s each on 16 vCPUs (AMD EPYC, Intel Xeon).", "r²SCAN relaxation of the stack in our DFT code, 10 runs (406 atoms): 387 to 1,440 s each on 16 vCPUs (AMD EPYC, Intel Xeon)."]}